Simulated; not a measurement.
{"formula": "KAgO", "space_group": "I4/mmm", "property": "point defect", "of": {"defect": "C on O's site"}, "method": {"name": "r²SCAN supercell at one k-point, searched from several starting structures in PBEsol, corrected for its size, and set against HSE06's band edges", "program": "VASP 6.6.1, with our DFT code for the band edges and the permittivity, and pydefect 0.10.1 for the correction", "known_error": "Twenty-four acceptors' levels were 0.26 eV from measured ones on average, and mostly too deep; formation energies were 0.5 eV off for Schottky and Frenkel pairs, nearly all in halides, and a like calculation of neutral oxygen vacancies was 0.8 eV off."}, "notes": ["Charges from +2 to −2 were calculated, in a supercell of 48 atoms whose images lie 10.9 Å apart. There, at one mean-value k-point, away from Γ, VASP relaxed 17 defect structures with PBEsol, and then, with r²SCAN, the best at each charge that the defect held. A relaxation stops, often at its first step in the second functional, once it is predicted to gain under 4 meV more in the first or 8 meV in the second, and that gain is counted. One that runs out of steps may have up to 50 meV left. The size correction (after Kumagai and Oba) uses a static permittivity of 5.0 to 6.3 by axis.", "O₂ is taken as no richer than at 1000 K and 1 bar, and all else is at 0 K.", "The remaining notes are on the crystal's structure and ground state.", "r²SCAN puts Cu's and Ag's filled d levels too high, so such a compound's gap is typically 0.8 to 1.5 eV too narrow, and can close."], "caution": "Some of these results are doubtful; see the notes after them.", "structure": {"cell": {"a": 9.837, "c": 5.447}, "sites": [["K", "8i", 0.3213, 0, 0], ["Ag", "8h", 0.3513, 0.3513, 0], ["O", "8j", 0.2049, 0.5, 0]], "relaxed_in": "r²SCAN", "starting_structure": "a measured one from the Crystallography Open Database"}, "values": {"host_band_gap_eV": 2.94, "stable_charges": [2, 1, 0, -1], "transition_levels": [{"charges": "+2/+1", "above_valence_band_eV": 0.07, "below_conduction_band_eV": 2.87}, {"charges": "+1/0", "above_valence_band_eV": 1.66, "below_conduction_band_eV": 1.28}, {"charges": "0/-1", "above_valence_band_eV": 2.3, "below_conduction_band_eV": 0.64}], "formation_energy_with_fermi_level_at_valence_band_top_eV": {"+2": 6.86, "+1": 6.93, "0": 8.58, "-1": 10.88}, "formation_energy_with_fermi_level_in_mid_gap_eV": 8.4, "growth_for_these_energies": {"favours_the_defect": "most", "chemical_potentials_from_elements_at_0_K_eV": {"C": -4.6, "O": -1.55}, "in_equilibrium_with": ["elemental Ag", "solid K₃AgO₂ from the Materials Project", "solid K₂CO₃ from the Materials Project"]}, "unpaired_electrons": {"+2": 0, "+1": 1, "0": 2, "-1": 1}, "capture_of_a_carrier": {"charge_before": 0, "captures": "hole", "zero_phonon_line_eV": 1.66, "relaxation_energy_eV": 0.36, "mean_phonon_energy_meV": 80, "huang_rhys_factor": null, "classical_barrier_to_nonradiative_capture_eV": 1.17, "emission_peak_if_radiative_eV": 1.3, "emission_width_at_300_K_eV": 0.42}}, "ground_state": {"method": "r²SCAN", "program": "our DFT code", "energy_above_hull_meV_per_atom": 0, "magnetic_order": "none"}, "notes_on_the_results": {"notes": ["Aligned by the mean electrostatic potential, HSE06's valence-band top lies 0.75 eV below r²SCAN's, and its conduction-band bottom 0.31 eV above r²SCAN's, whose gap is 1.88 eV with the supercell's settings. Unless it is said below, a deep level stays put while those edges move, so its depth changes by that edge's shift.", "At a charge of −1, with one unpaired electron and 36% of the atoms' spin on one C and one O, it has 1 O at 1.25 Å, 2 Ag at 2.02 Å and 2 K at 2.85 Å, where O had 2 Ag at 2.05 Å and 4 K at 2.67 to 2.74 Å (of which 2 K are now 3.31 to 3.34 Å away), and lies 0.3 Å off the site, and one O atom has moved 3.4 Å towards the defect's site. At a charge of 0, with two unpaired electrons and 76% of the atoms' spin on one C, one O and two Ag, it has 1 O at 1.23 Å, 2 Ag at 2.02 Å and 2 K at 2.86 to 2.91 Å, where O had 2 Ag at 2.05 Å and 4 K at 2.67 to 2.74 Å (of which 2 K are now 3.38 Å away), and lies 0.3 Å off the site, and one O atom has moved 3.5 Å towards the defect's site. At a charge of +1, with one unpaired electron and 79% of the atoms' spin on one O, one C and two Ag, it has 1 O at 1.20 Å, 2 Ag at 2.02 Å and 2 K at 2.91 Å, where O had 2 Ag at 2.05 Å and 4 K at 2.67 to 2.74 Å (of which 2 K are now 3.39 Å away), and one O atom has moved 3.4 Å towards the defect's site. At a charge of +2, it has 1 O at 1.17 Å, 2 Ag at 2.01 Å and 2 K at 2.93 Å, where O had 2 Ag at 2.05 Å and 4 K at 2.67 to 2.74 Å (of which 2 K are now 3.37 to 3.43 Å away), and one O atom has moved 3.5 Å towards the defect's site.", "At a charge of 0 the defect can capture a hole from the valence-band top, which frees 1.66 eV. The atoms then move, by 3.1 amu^½ Å in mass-weighted distance, and give 0.36 eV to phonons, so the emission peaks at 1.30 eV. Of that relaxation, 0.19 eV is the correction for the cell's size, mostly for the ions' polarisation beyond it. The motion and its forces are only those within the cell. By the forces that set off that motion, the phonons' mean energy is 80 meV, and so the Huang–Rhys factor is 4.5. That makes the band 0.40 eV wide at half its height in the cold, and 0.42 eV at 300 K. The two states' parabolas cross 1.2 eV up, which is the classical barrier to capture without light. Any error in HSE06's gap passes into these energies. Stiff modes rule the phonons' mean energy, and far softer ones the atoms' motion, so that Huang–Rhys factor can't be trusted. In our tests in GaN, this method's emission peaks were 0.15 to 0.9 eV too low.", "That near the valence-band top, and at so high a charge, (+2/+1) may not lie in the gap at all, given the error of the correction for the cell's size.", "With the Fermi level at the valence-band top, the formation energy is 15.05 eV at a charge of −2. By these runs that charge is never stable, and in a larger cell the defect may not keep it.", "The level (+2/+1) lies inside r²SCAN's own valence band, and would leave the gap if it moved with that edge to HSE06's. Each charge's spin was chosen at a k-point that splits degenerate levels, and in PBEsol unless another came close there, so a higher one may be the true one. Only the nearest neighbours are listed, so longer bonds may be left out. HSE06 often makes so wide a gap too narrow, by a few tenths of an eV or, in the widest, by over 2 eV, so levels may lie further from one edge or both than is given, and one just inside the true gap may be missed. The edges' error also passes into the formation energies of charged states, and of those with a shallow or localised carrier."]}, "run_times": {"this_property": ["Our DFT code, r²SCAN single point (12 atoms, 45 k-points): 5 s on 4 vCPUs (Intel Xeon).", "Our DFT code, HSE06 single point with band energies (12 atoms, 45 k-points, bands at 2 k-points): 47 s on 16 vCPUs (Intel Xeon).", "Our DFT code, r²SCAN single point with band energies (12 atoms, 81 k-points, bands at 4 k-points): 7 s on 4 vCPUs (Intel Xeon).", "Our DFT code, r²SCAN DFPT Γ-point phonons, permittivity and Born charges with their ground state (12 atoms, 81 k-points, further k-points of its own for the field's response): 36 s on 16 vCPUs (AMD EPYC).", "pydefect, finite-size charge corrections, 18 runs: 1 to 3 s each on 4 vCPUs, summing to 32 s.", "Its runs, timed or not, include those on the perfect crystal, and any on an element, but not those behind its hull of competing phases."]}}